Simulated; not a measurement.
{"formula": "Ca11Al14O32", "space_group": "C2", "property": "surface energy and band edges", "of": {"face": "(1 1 0)", "terminations": ["O, with Ca2Al at 0.39 Å, O at 0.79 Å, O at 0.96 Å and CaAlO2 at 1.48 Å beneath it as cut", "O, with Ca at 0.45 Å beneath it as cut"]}, "method": {"name": "r²SCAN on a slab", "program": "dft"}, "notes": ["The cut parts a slightly buckled plane of atoms, and a face that ends in the whole plane can have very different values.", "The cut breaks 8.9 Ca–O (2.26 to 2.61 Å) and 3.9 Al–O (1.71 to 1.77 Å) bonds per nm², for the two new faces together.", "The slab's two sides differ, so its energy and stress are their means, and any pair of numbers is in the order of the terminations.", "The slab is bare and stoichiometric. A learned potential (PET-OMat) chose its cut.", "The remaining notes are on the crystal's structure and ground state.", "The gap in r²SCAN is typically 20 to 30% too narrow, by our tests."], "caution": "Some of these results are doubtful; see the notes after them.", "structure": {"cell": {"a": 16.972, "b": 11.986, "c": 11.945, "beta": 134.74}, "sites": [["Ca", "2a", 0, 0, 0], ["Ca", "2a", 0, 0.4742, 0], ["Ca", "2b", 0, 0.7275, 0.5], ["Ca", "4c", 0.1124, 0.8637, 0.8609], ["Ca", "4c", 0.1338, 0.3558, 0.3882], ["Ca", "4c", 0.2477, 0.1111, 0.6321], ["Ca", "4c", 0.2499, 0.6098, 0.8871], ["Al", "2a", 0, 0.7359, 0], ["Al", "2b", 0, 0.9886, 0.5], ["Al", "4c", 0.017, 0.5936, 0.2498], ["Al", "4c", 0.0176, 0.1269, 0.2868], ["Al", "4c", 0.1255, 0.3592, 0.8735], ["Al", "4c", 0.2263, 0.8772, 0.2124], ["Al", "4c", 0.2325, 0.8434, 0.7496], ["Al", "4c", 0.2492, 0.6098, 0.6251], ["O", "4c", 0.0325, 0.2602, 0.7382], ["O", "4c", 0.0434, 0.4652, 0.8492], ["O", "4c", 0.0556, 0.6449, 0.1548], ["O", "4c", 0.0622, 0.0582, 0.4525], ["O", "4c", 0.0644, 0.6787, 0.748], ["O", "4c", 0.0683, 0.0458, 0.8844], ["O", "4c", 0.0948, 0.8274, 0.034], ["O", "4c", 0.1008, 0.8968, 0.6555], ["O", "4c", 0.1475, 0.5534, 0.436], ["O", "4c", 0.1497, 0.1633, 0.3613], ["O", "4c", 0.1805, 0.4235, 0.2456], ["O", "4c", 0.1918, 0.0145, 0.2232], ["O", "4c", 0.1926, 0.7106, 0.6571], ["O", "4c", 0.2148, 0.4128, 0.8607], ["O", "4c", 0.2174, 0.3052, 0.0659], ["O", "4c", 0.2189, 0.2957, 0.6302]], "relaxed_in": "r²SCAN", "starting_structure": "a calculated one from the Materials Project", "slab": {"atoms": 171, "thickness_A": 25.5, "surface_cell": {"a": 10.39, "b": 10.39, "gamma": 70.2}}}, "values": {"mean_surface_energy_J_per_m2": null, "ionisation_energy_eV": null, "electron_affinity_eV": null}, "ground_state": {"method": "r²SCAN", "program": "dft", "energy_above_hull_meV_per_atom": 14, "magnetic_order": "none"}, "notes_on_the_results": {"notes": ["As cut, the slab has an electric field inside, from a polar cut or from charge that passes between its sides, and it wasn't relaxed. Another termination of this face needn't have one. Such a field tilts a slab's levels, and makes its energy depend on its thickness. So its figures are unreliable, and none is given as a value."], "on_the_method": {"known_error": "None applies, since it gives no value."}}, "run_times": {"this_property": ["The learned potential PET-OMat, first guess at the structure, which DFT may not use (57 atoms): 12 s on 4 vCPUs (Intel Xeon).", "The learned potential PET-OMat, screening and relaxations of candidate slabs, 7 runs: from 2.3 min (at most 128 atoms, 1 face) to 16 min (at most 200 atoms, 6 faces) on 16 vCPUs, summing to 48 min.", "r²SCAN single point, 29 runs: from 11 s (57 atoms, 12 k-points) to 15 min (171 atoms, 36 k-points, cell with vacuum) on 16 vCPUs (AMD EPYC), summing to 2.2 h.", "r²SCAN single point (57 atoms, 12 k-points): 14 s on 16 vCPUs (AMD EPYC).", "r²SCAN single point (57 atoms, 16 k-points): 65 s on 4 vCPUs (Intel Xeon 6975P-C).", "r²SCAN relaxation in a fixed cell, 4 runs (cell with vacuum): from 68 s (114 atoms, 4 k-points, 7 steps) to 6.2 min (171 atoms, 9 k-points, 7 steps) on 16 vCPUs (AMD EPYC), summing to 12 min.", "r²SCAN single point with band energies, 3 runs: from 11 s (57 atoms, 2×2×2 k-mesh, bands at 1 k-point) to 6.5 min (171 atoms, 9 k-points, bands at 14 k-points, cell with vacuum) on 16 vCPUs (AMD EPYC), summing to 10 min.", "HSE06 single point (57 atoms, 2×2×2 k-mesh): 27 s on 32 vCPUs (Intel Xeon).", "HSE06 single point (114 atoms, 4 k-points, cell with vacuum): 3.4 min on 16 vCPUs (AMD EPYC).", "Together these used 55 vCPU-hours.", "These runs were for 7 cuts of its faces together."]}}